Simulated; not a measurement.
{"formula": "Cs2KMnF6", "space_group": "I4/mmm", "property": "electric field gradients and quadrupole couplings", "method": {"name": "r²SCAN+U (U = 1.7 eV on Mn)", "program": "dft", "known_error": "In our tests on 74 crystals, none a known magnet or with a U, 83 quadrupole couplings lay typically 10% from the measured ones, but small ones can be far off, and in four salts with nearly degenerate d orbitals Fe's Mössbauer splittings were mostly 1.6 to 3 times too large."}, "notes": ["The gradients are for atoms at rest. Vzz is the tensor's principal value of largest size. A coupling is the size of eQVzz/h, for the isotope's tabulated quadrupole moment Q (Stone, IAEA, INDC(NDS)-0833, 2021). A site's number counts its element's sites in the structure's order.", "The gradients are those of the magnetic state, whose order, uneven filling of the orbitals or slight distortion can give a site a gradient or an asymmetry that the structure's symmetry forbids. Where it makes a site's atoms differ, the largest is given. An NQR line leaves out the hyperfine field of that order, which would split it.", "The remaining notes are on the crystal's structure and ground state.", "In our tests on five chlorides and bromides, the gap in r²SCAN with a U was up to 1.5 eV too narrow. We have tested no fluoride, whose gap may be several eV too narrow.", "r²SCAN+U can choose the wrong magnetic order, or give one to a crystal that really has none.", "With a U, an order of the d orbitals can distort a crystal far more than it really does."], "caution": "The crystal's structure or ground state is in some doubt; see the notes after the results.", "values": {"sites": {"Cs": {"Vzz_1e21_V_per_m2": 2.8, "asymmetry": 0.0, "isotope": "133Cs", "quadrupole_coupling_size_MHz": 0.232, "highest_NQR_line_MHz": 0.05}, "K": {"Vzz_1e21_V_per_m2": -1.28, "asymmetry": 0.0, "isotope": "39K", "quadrupole_coupling_size_MHz": 1.86, "highest_NQR_line_MHz": 0.931}, "Mn": {"Vzz_1e21_V_per_m2": -8.9, "asymmetry": 0.0, "Vzz_axis": "along c", "isotope": "55Mn", "quadrupole_coupling_size_MHz": 71.0, "highest_NQR_line_MHz": 21.3}, "F1": {"Vzz_1e21_V_per_m2": 3.59, "asymmetry": 0.0}, "F2": {"Vzz_1e21_V_per_m2": 9.19, "asymmetry": 0.04}}}, "structure": {"cell": {"a": 6.293, "c": 9.332}, "sites": [["Cs", "4d", 0, 0.5, 0.25], ["K", "2a", 0, 0, 0], ["Mn", "2b", 0, 0, 0.5], ["F", "4e", 0, 0, 0.2743], ["F", "8h", 0.2893, 0.2893, 0]], "relaxed_in": "r²SCAN+U (U = 1.7 eV on Mn)", "starting_structure": "a calculated one from the Materials Project"}, "ground_state": {"method": "r²SCAN+U", "program": "dft", "energy_above_hull_meV_per_atom": 0, "magnetic_order": "ferromagnetic", "kind_of_order_is_decided_in_this_method": false}, "notes_on_the_results": {"notes": ["By Löwdin's projections, Mn's d orbitals hold 4.87 electrons, and dxy + dx²−y² − (dxz + dyz)/2 − dz² is −0.56, with z along the axis of Vzz. These counts move charge from anions to cations, so they compare only between sites with like neighbours, and to about 0.03 electron. A positive imbalance makes Vzz more positive, but uneven p orbitals, which aren't counted, often outweigh it.", "The remaining notes are on the crystal's structure and ground state.", "The crystal's relaxation began in space group Fm-3m with 10 atoms in the primitive cell, and didn't keep that symmetry.", "The magnetic order is undecided, since the lowest states are too close to rank with confidence.", "The electrons with a U may settle in several states, and this is the lowest that a search found in this cell."]}, "run_times": {"this_property": ["r²SCAN+U single point with electric field gradients (10 atoms, 6×6×6 k-mesh, spin-polarised): 26 s on 4 vCPUs (AMD EPYC).", "r²SCAN+U single point (10 atoms, 6×6×6 k-mesh, spin-polarised): 35 s on 4 vCPUs (AMD EPYC).", "Together these used 4.1 vCPU-minutes."]}}